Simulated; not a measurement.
{"formula": "BaTm2CuO5", "space_group": "Pnma", "property": "relaxed structure and ground state", "method": {"name": "BLYP", "program": "our DFT code", "in_general": "The crystal is relaxed with density functional theory in our DFT code, a plane-wave PAW code, using BLYP, a GGA functional, with spin. DFT starts from a learned potential's guess (PET-MAD or PET-OMat) where that lies near the starting structure, and from the starting structure too where the guess goes far. A few collinear magnetic orders are tried wherever a moment survives, and the relaxation keeps the starting symmetry unless such an order lowers it. All this is at 0 K, for perfectly ordered crystals, without zero-point energy, spin–orbit coupling, a Hubbard U or long-range dispersion forces.", "caveats": ["Tm's empty 4f level may really lie below the conduction band, and narrow the gap.", "Holding 4f in the core can leave false steps in formation energy against La and Lu, which keep it in the valence. We haven't measured them in BLYP. A frozen 4f shell overstates the lanthanides' contraction. In our r²SCAN tests against measured cells, insulators' volumes were typically 2% too large with Pr or Nd and 1 to 2% too small with Dy to Tm, against 0.5% too large with Y, La or Lu.", "Our PAW files hold the 4f electrons of Tm in the core, as those of a trivalent ion, so its 4f moments and levels are left out unless a method treats that shell by name."]}, "notes": ["Tm is calculated as trivalent, with its 4f electrons held in the core, so their moment and levels are left out. Its PAW file is pslibrary's, regenerated by Quantum ESPRESSO 7.5's atomic code with an added f projector that was set by agreement with VASP.", "Holding 4f in the core can leave false steps in formation energy against La and Lu, which keep it in the valence. We haven't measured them in BLYP. A frozen 4f shell overstates the lanthanides' contraction. In our r²SCAN tests against measured cells, insulators' volumes were typically 2% too large with Pr or Nd and 1 to 2% too small with Dy to Tm, against 0.5% too large with Y, La or Lu. Tm's empty 4f level may really lie below the conduction band, and narrow the gap."], "structure": {"cell": {"a": 12.23, "b": 5.705, "c": 7.277}, "sites": [["Ba", "4c", 0.0957, 0.25, 0.0682], ["Tm", "4c", 0.2142, 0.25, 0.612], ["Tm", "4c", 0.4269, 0.25, 0.8962], ["Cu", "4c", 0.3389, 0.25, 0.2785], ["O", "4c", 0.4009, 0.25, 0.5898], ["O", "8d", 0.0697, 0.5033, 0.6551], ["O", "8d", 0.2289, 0.0024, 0.357]], "relaxed_in": "BLYP", "starting_structure": "a calculated one from the Materials Project", "before_relaxation": {"space_group": "Pnma", "cell": {"a": 12.129, "b": 5.649, "c": 7.139}, "sites": [["Ba", "4c", 0.0961, 0.25, 0.0691], ["Tm", "4c", 0.213, 0.25, 0.6134], ["Tm", "4c", 0.4261, 0.25, 0.8972], ["Cu", "4c", 0.3392, 0.25, 0.2818], ["O", "4c", 0.3989, 0.25, 0.5869], ["O", "8d", 0.0682, 0.5034, 0.6592], ["O", "8d", 0.2277, 0.0021, 0.3574]]}}, "values": {"volume_Å3_per_atom": 14.1, "density_g_per_cm3": 8.09, "formation_energy_eV_per_atom": -2.836, "band_gap_eV": 0.82, "least_direct_gap_eV": 0.83, "magnetic_order_without_4f_moments": "antiferromagnetic", "net_spin_moment_without_4f_moments_μB_per_formula_unit": 0.0, "largest_atomic_spin_moment_without_4f_moments_μB": 0.53}, "notes_on_the_results": {"notes": ["Relaxed BaTm₂CuO₅: space group Pnma, 36 atoms in the primitive cell, 14.10 Å³ per atom, 8.09 g/cm³", "Neighbours: Ba has 11 O at 2.65 to 3.35 Å and 2 Cu at 3.33 and 3.34 Å. Tm1 has 7 O at 2.29 to 2.39 Å. Tm2 has 7 O at 2.25 to 2.41 Å and 1 Cu at 2.98 Å. Cu has 5 O (2 at 2.01, 2 at 2.03 and 1 at 2.39 Å) and 2 Tm at 2.87 and 2.98 Å [CuO₅ square pyramid]. O1 has 2 Tm at 2.25 and 2.29 Å, 1 Cu at 2.39 Å and 3 Ba (1 at 2.65 and 2 at 2.86 Å). O2 and O3 have 1 Cu at 2.01 to 2.03 Å, 3 Tm at 2.30 to 2.41 Å and 2 Ba at 3.01 to 3.35 Å. The shortest Tm–Tm distance is 3.32 Å, Ba–Tm 3.62 Å and Ba–Ba 3.82 Å.", "Formation energy: −2.836 eV per atom, from bcc Ba (space group Im-3m), hcp Tm (space group P6_3/mmc), fcc Cu (space group Fm-3m) and O₂ molecules.", "Magnetism: antiferromagnetic, with no net moment. Spins are opposed in half of the Cu–Cu pairs at 5.11 Å and in all at 5.70 Å. The spins form alternating (011) layers, 4.5 Å apart. The moments within atomic spheres, whose radii are about 0.4 of each atom's shortest bond and so grow with it, are Cu ±0.53, O2 ±0.09, O3 ±0.10 μB. Tm's 4f moment is left out, since its 4f electrons are held in the core.", "This is the lowest state found from 14 collinear starts. On the structure relaxed from parallel spins, rougher runs with fewer k-points give the states these energies in meV per Cu, by the share of Cu–Cu pairs that are opposed: this order (half at 5.11 Å, half at 5.84 Å, none at 6.13 Å and all at 7.28 Å), −19.4; half at 5.11 Å, half at 5.84 Å, none at 6.13 Å and none at 7.28 Å, −19.4; half at 5.11 Å, half at 5.84 Å, half at 6.13 Å and all at 7.28 Å, −14.8; half at 5.11 Å, half at 5.84 Å, half at 6.13 Å and none at 7.28 Å, −14.8; all at 5.11 Å, none at 5.84 Å, all at 6.13 Å and none at 7.28 Å, −10.5; parallel, 0. With the full k-points, and relaxed only where that promised a gain, this state lies 20 meV per Cu below parallel spins. Relaxing this order promised next to no gain, so its structure is the one to which the parallel start relaxed. The list leaves out further states, from −13.2 up.", "Band gap (BLYP): 0.82 eV, indirect. The least direct gap is 0.83 eV. That is in the zone of the magnetic cell, which is twice as large as the crystal's primitive cell and folds its bands."]}, "run_times": {"this_calculation": ["The learned potential PET-OMat, first guess at the structure, which DFT may not use (36 atoms): 10 s on 4 vCPUs (AMD EPYC).", "Our DFT code, BLYP single point, 9 runs (36 atoms): from 15 s (24 k-points, light settings) to 77 s (24 k-points, spin-polarised) on 4 vCPUs (AMD EPYC), summing to 6.9 min.", "Our DFT code, BLYP single point, 14 runs (spin-polarised): from 16 s (36 atoms, 24 k-points, light settings) to 84 s (72 atoms, 48 k-points) on 16 vCPUs, summing to 9.6 min.", "Our DFT code, BLYP relaxation (36 atoms, 48 k-points, spin-polarised, 10 steps): 2.6 min on 16 vCPUs (AMD EPYC).", "Our DFT code, BLYP single point with band energies, 3 runs (72 atoms, 48 k-points, spin-polarised): from 3.0 min (bands at 10 k-points) to 9.1 min (bands at 45 k-points) on 16 vCPUs, summing to 17 min.", "Together these used 8.3 vCPU-hours."]}}